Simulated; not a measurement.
{"formula": "Al9Si2O16(BO3)", "space_group": "Cm", "property": "elastic stiffness", "method": {"name": "r²SCAN, from the stresses under strains of about 1% with the atoms relaxed, at 0 K", "program": "dft", "known_error": "In our tests of r²SCAN on semiconductors and insulators without moments, the bulk modulus was typically 6% from the measured one (167 crystals), and the shear modulus 4%, mostly too high (57)."}, "notes": ["The constants are the independent ones, in Voigt's notation, with x along a and y in the plane of a and b.", "The first three moduli are a polycrystal's, as Hill's means of Reuss's and Voigt's bounds, and they give the sound speeds and the Debye temperature. The hydrostatic bulk modulus is a single crystal's, in the limit of zero pressure. The minimum conductivity is Cahill's estimate of what vibrations alone would carry in the same solid fully disordered, at high temperature, and isn't the crystal's.", "An elastically stable crystal can still have unstable vibrations.", "The remaining notes are on the crystal's structure and ground state.", "The gap in r²SCAN is typically 20 to 30% too narrow, by our tests."], "values": {"bulk_modulus_GPa": 173, "shear_modulus_GPa": 87.2, "young_modulus_GPa": 224, "poisson_ratio": 0.28, "elastically_stable": true, "elastic_constants_GPa": {"C11": 249, "C12": 119, "C13": 106, "C22": 381, "C23": 138, "C33": 244, "C44": 111, "C55": 82.1, "C66": 81.8, "C15": -13.7, "C25": 1.9, "C35": -9.8, "C46": 5.7}, "density_g_per_cm3": 3.12, "hydrostatic_bulk_modulus_GPa": 168, "bulk_modulus_bounds_GPa": [168, 178], "shear_modulus_bounds_GPa": [85.2, 89.1], "universal_anisotropy_index": 0.29, "bulk_over_shear_modulus": 1.98, "young_moduli_along_x_y_z_GPa": [189, 284, 175], "linear_compressibilities_along_x_y_z_per_TPa": [2.55, 0.92, 2.49], "longitudinal_sound_speed_km_per_s": 9.63, "transverse_sound_speed_km_per_s": 5.29, "mean_sound_speed_km_per_s": 5.89, "debye_temperature_K": 800, "minimum_lattice_thermal_conductivity_W_per_m_K": 2.3}, "structure": {"cell": {"a": 14.981, "b": 5.745, "c": 7.605, "beta": 92.49}, "sites": [["Al", "2a", 0, 0, 0], ["Al", "2a", 0.0448, 0, 0.6464], ["Al", "2a", 0.1971, 0, 0.9845], ["Al", "2a", 0.309, 0, 0.4632], ["Al", "2a", 0.5414, 0, 0.643], ["Al", "4b", 0.1243, 0.2432, 0.3139], ["Al", "4b", 0.3637, 0.2472, 0.7969], ["Si", "2a", 0.4507, 0, 0.1424], ["Si", "2a", 0.6962, 0, 0.9706], ["B", "2a", 0.7701, 0, 0.5111], ["O", "2a", 0.0599, 0, 0.2047], ["O", "2a", 0.0966, 0, 0.8592], ["O", "2a", 0.197, 0, 0.3887], ["O", "2a", 0.2909, 0, 0.8582], ["O", "2a", 0.3799, 0, 0.2914], ["O", "2a", 0.4264, 0, 0.6912], ["O", "2a", 0.5539, 0, 0.2223], ["O", "2a", 0.6158, 0, 0.8258], ["O", "2a", 0.696, 0, 0.4016], ["O", "2a", 0.7934, 0, 0.8804], ["O", "2a", 0.9412, 0, 0.7556], ["O", "4b", 0.0603, 0.2471, 0.5225], ["O", "4b", 0.1942, 0.269, 0.0966], ["O", "4b", 0.308, 0.2905, 0.5681], ["O", "4b", 0.4374, 0.23, 0.0128]], "relaxed_in": "r²SCAN", "starting_structure": "a calculated one from the Materials Project"}, "ground_state": {"method": "r²SCAN", "program": "dft", "energy_above_hull_meV_per_atom": 12, "magnetic_order": "none"}, "run_times": {"this_property": ["r²SCAN relaxation in a fixed cell for the elastic constants, 9 runs (31 atoms, 60 k-points): from 15 s (2 steps) to 40 s (5 steps) on 16 vCPUs (AMD EPYC), summing to 4.8 min."]}}